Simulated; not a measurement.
{"material": "Pt(001) on ThO₂(111) (fluorite structure)", "family": "metal films on oxides and halides", "design": {"metal": "Pt(001)", "substrate": "ThO2(111)"}, "interface": "Pt(001) on ThO₂(111) (fluorite structure)", "metal_structure": "fcc", "model": "A clean film on a clean face, at 0 K. It is strained to a common cell with at least six of its atoms to a layer, and never to a smaller one or a multiple of that, even where the two lattices match, so it usually meets the face at many different sites. The work of adhesion is the work to part them, or twice the metal's surface energy if that is less. The contact angle follows from it by the Young–Dupré equation.", "method": "r²SCAN+rVV10 with PAW at 450 eV, in the DFT code. The learned potential PET-MAD searched for the face's reconstruction and the film's placing, and DFT relaxed the lowest that it found, with the ceramic's lower half held and the film's outer layers rigid. There is no dipole correction. Each material's crystal and surface energy, and an insulator's band edges, were calculated once beforehand, and aren't among this design's timed runs.", "check_against_measurements": {"summary": "The work of adhesion was compared with published wetting, mostly read at second hand (Harding 1970, Ogino 1973, Li 1992, Gladkikh 2015, and others). Nearly all is of liquid drops, whose works were divided by 0.78, the median ratio of the liquids' measured tensions to the calculated surface energies. On 46 pairs, changes were 0.73 J/m² off, against 0.84 for predicting none, but changes of substrate alone were no better than predicting none, and Fe, Co and Ni on silica came out about 1 J/m² too low. So the least change is supported only for a change of metal. A single contact angle, fitted to all pairs, does better, at 0.60. Pairs that reacted in the laboratory were left out, though some are allowed here, such as Ti on MgO. The angle was not scored, and the height and the barrier are unchecked. Three pairs that were found later, on Y₂O₃ and BaTiO₃, were missed by 0.4 to 0.6 J/m², and leave those figures nearly as they are. Only 16 of the listed crystals were compared, so the rest are unchecked, as are films of Sb, Bi and compounds.", "properties": {"work of adhesion": {"bar": "missed, with an error in a change of 0.73 J/m² where at most 0.45 was allowed, and 73% of signs right where 80% were needed", "least_change_taken_as_resolved": "0.8 J/m²"}}, "failed": {"a work of adhesion's change between two substrates": "an error in a change of 0.68 J/m², against a bar of 0.45 and 0.60 for predicting no change"}}, "known_limit": "The work to part is the strained film's, while the metal's surface energy is the unstrained one. The contact angle, the cap on the work of adhesion and any interface energy therefore mix the two, and may be biased where the strain changes the film's area by over 5%, as it does in this cell. The size of that bias wasn't calculated.", "work_of_adhesion_J_per_m2": 1.49, "work_to_part_J_per_m2": 1.49, "work_to_part_before_sides_relax_J_per_m2": 1.77, "work_to_part_by_PET_MAD_J_per_m2": 0.98, "given_back_as_sides_relax_J_per_m2": {"film": 0.16, "ceramic": 0.12}, "contact_angle_degrees": 114, "metal_surface_energy_J_per_m2": 2.5, "ceramic_surface_energy_mean_of_both_faces_J_per_m2": 1.17, "first_layer_above_highest_ceramic_atom_angstrom": 2.03, "first_layer_to_nearest_ceramic_atom": {"Pt–O": {"least_angstrom": 2.07, "mean_angstrom": 2.61, "film_atoms": 15, "film_atoms_near_the_least": 7, "near_means_within_angstrom": 0.35}, "Pt–Th": {"least_angstrom": 3.06, "mean_angstrom": 3.26, "film_atoms": 15, "film_atoms_near_the_least": 12, "near_means_within_angstrom": 0.35}}, "in_the_top_angstrom_of_a_cell_of_the_bare_face": "1 O and 1 Th", "area_angstrom2": 108.1, "film_principal_strains": [-0.014, -0.0512], "angle_as_laid_between_film_shortest_in_plane_bond_and_face_shortest_repeat_degrees": 0.0, "k_mesh": [3, 2, 1], "electron_barrier_with_HSE06_edges_eV": 3.18, "ceramic_HSE06_gap_on_its_mesh_eV": 6.26, "barrier_range_over_the_middle_atoms_eV": 0.25, "barrier_definition": "The bulk's HSE06 conduction edge, lined up on the electrostatic potential at the slab's middle atoms, less the slab's r²SCAN+rVV10 Fermi level. The range is the span of those atoms' line-ups. That span is between single sites of a thin, relaxed slab, and isn't the mean's error. In 173 test designs the innermost atoms alone moved the mean by at most about 0.25 eV.", "bulk_HSE06_and_r2SCAN_edges_seconds_on_16_CPUs": 8, "structure_relaxed_by_PET_MAD": {"cell_angstrom": [[7.901, 0.0, 0.0], [0.0, 13.685, 0.0], [0.0, 0.0, 27.246]], "elements": ["O", "O", "O", "O", "O", "O", "O", "O", "Th", "Th", "Th", "Th", "Th", "Th", "Th", "Th", "O", "O", "O", "O", "O", "O", "O", "O", "O", "O", "O", "O", "O", "O", "O", "O", "Th", "Th", "Th", "Th", "Th", "Th", "Th", "Th", "O", "O", "O", "O", "O", "O", "O", "O", "O", "O", "O", "O", "O", "O", "O", "O", "Th", "Th", "Th", "Th", "Th", "Th", "Th", "Th", "O", "O", "O", "O", "O", "O", "O", "O", "Pt", "Pt", "Pt", "Pt", "Pt", "Pt", "Pt", "Pt", "Pt", "Pt", "Pt", "Pt", "Pt", "Pt", "Pt", "Pt", "Pt", "Pt", "Pt", "Pt", "Pt", "Pt", "Pt", "Pt", "Pt", "Pt", "Pt", "Pt", "Pt", "Pt", "Pt", "Pt", "Pt", "Pt", "Pt", "Pt", "Pt", "Pt", "Pt", "Pt", "Pt", "Pt", "Pt", "Pt", "Pt", "Pt", "Pt", "Pt", "Pt", "Pt", "Pt", "Pt", "Pt", "Pt", "Pt", "Pt", "Pt", "Pt", "Pt", "Pt"], "positions_angstrom": [[3.949, 9.124, 5.5], [5.924, 12.545, 5.5], [3.949, 2.282, 5.5], [5.924, 5.703, 5.5], [7.9, 9.124, 5.5], [1.974, 12.545, 5.5], [7.9, 2.282, 5.5], [1.974, 5.703, 5.5], [1.973, 7.984, 6.263], [3.948, 11.405, 6.263], [1.973, 1.142, 6.263], [3.948, 4.563, 6.263], [5.924, 7.984, 6.263], [7.899, 11.405, 6.263], [5.924, 1.142, 6.263], [7.899, 4.563, 6.263], [7.9, 6.842, 7.082], [1.974, 10.264, 7.082], [7.9, -0.0, 7.082], [1.974, 3.421, 7.082], [3.949, 6.842, 7.082], [5.924, 10.264, 7.082], [3.949, -0.0, 7.082], [5.924, 3.421, 7.082], [1.975, 7.982, 8.637], [3.95, 11.404, 8.637], [1.975, 1.14, 8.637], [3.95, 4.561, 8.637], [5.926, 7.982, 8.637], [-0.0, 11.404, 8.637], [5.926, 1.14, 8.637], [-0.0, 4.561, 8.637], [0.0, 6.842, 9.46], [1.975, 10.264, 9.46], [0.0, 0.0, 9.46], [1.975, 3.421, 9.46], [3.95, 6.842, 9.46], [5.926, 10.264, 9.46], [3.95, 0.0, 9.46], [5.926, 3.421, 9.46], [3.954, 9.101, 10.229], [5.92, 12.546, 10.301], [3.932, 2.257, 10.275], [5.917, 5.713, 10.238], [0.0, 9.141, 10.282], [1.979, 12.542, 10.287], [0.003, 2.302, 10.222], [1.977, 5.698, 10.26], [0.022, 6.824, 11.811], [2.065, 10.216, 11.855], [0.034, 0.07, 11.827], [1.99, 3.461, 11.848], [3.917, 6.851, 11.854], [5.853, 10.198, 11.849], [3.925, -0.003, 11.915], [5.88, 3.429, 11.804], [3.959, 9.08, 12.732], [5.942, 12.518, 12.73], [3.936, 2.289, 12.748], [5.908, 5.709, 12.638], [0.008, 9.151, 12.712], [1.958, 12.54, 12.754], [0.002, 2.307, 12.636], [1.943, 5.698, 12.726], [1.926, 7.944, 13.452], [3.967, 11.319, 13.472], [1.927, 1.256, 13.492], [3.954, 4.593, 13.434], [6.012, 7.909, 13.432], [0.003, 11.406, 13.031], [5.963, 1.202, 13.379], [-0.089, 4.578, 13.389], [9.66, 18.533, 15.717], [9.278, 15.771, 15.438], [9.376, 13.042, 15.741], [9.394, 10.344, 15.701], [9.294, 21.301, 15.448], [7.068, 17.991, 15.359], [6.547, 15.25, 15.372], [6.747, 12.68, 15.653], [6.758, 10.034, 15.657], [6.607, 20.921, 15.384], [12.314, 18.749, 15.447], [11.925, 16.005, 15.748], [12.045, 13.336, 15.74], [12.05, 10.672, 15.456], [11.944, 21.486, 15.726], [10.691, 20.026, 17.726], [10.837, 17.292, 17.791], [10.659, 14.546, 17.749], [10.724, 11.779, 17.735], [10.719, 9.074, 17.715], [8.042, 19.904, 17.493], [8.218, 17.136, 17.656], [8.016, 14.468, 17.636], [8.078, 11.664, 17.76], [8.09, 8.886, 17.702], [5.43, 19.911, 17.67], [5.612, 17.262, 17.559], [5.423, 14.521, 17.787], [5.432, 11.685, 17.748], [5.448, 8.958, 17.719], [9.412, 18.606, 19.784], [9.412, 15.87, 19.784], [9.412, 13.132, 19.784], [9.412, 10.396, 19.784], [9.412, 21.344, 19.784], [6.778, 18.606, 19.784], [6.778, 15.87, 19.784], [6.778, 13.132, 19.784], [6.778, 10.396, 19.784], [6.778, 21.344, 19.784], [12.046, 18.606, 19.784], [12.046, 15.87, 19.784], [12.046, 13.132, 19.784], [12.046, 10.396, 19.784], [12.046, 21.344, 19.784], [10.729, 19.975, 21.746], [10.729, 17.238, 21.746], [10.729, 14.501, 21.746], [10.729, 11.764, 21.746], [10.729, 9.027, 21.746], [8.095, 19.975, 21.746], [8.095, 17.238, 21.746], [8.095, 14.501, 21.746], [8.095, 11.764, 21.746], [8.095, 9.027, 21.746], [5.462, 19.975, 21.746], [5.462, 17.238, 21.746], [5.462, 14.501, 21.746], [5.462, 11.764, 21.746], [5.462, 9.027, 21.746]]}, "structure_relaxed_by_DFT": {"cell_angstrom": [[7.901, 0.0, 0.0], [0.0, 13.685, 0.0], [0.0, 0.0, 27.246]], "elements": ["O", "O", "O", "O", "O", "O", "O", "O", "Th", "Th", "Th", "Th", "Th", "Th", "Th", "Th", "O", "O", "O", "O", "O", "O", "O", "O", "O", "O", "O", "O", "O", "O", "O", "O", "Th", "Th", "Th", "Th", "Th", "Th", "Th", "Th", "O", "O", "O", "O", "O", "O", "O", "O", "O", "O", "O", "O", "O", "O", "O", "O", "Th", "Th", "Th", "Th", "Th", "Th", "Th", "Th", "O", "O", "O", "O", "O", "O", "O", "O", "Pt", "Pt", "Pt", "Pt", "Pt", "Pt", "Pt", "Pt", "Pt", "Pt", "Pt", "Pt", "Pt", "Pt", "Pt", "Pt", "Pt", "Pt", "Pt", "Pt", "Pt", "Pt", "Pt", "Pt", "Pt", "Pt", "Pt", "Pt", "Pt", "Pt", "Pt", "Pt", "Pt", "Pt", "Pt", "Pt", "Pt", "Pt", "Pt", "Pt", "Pt", "Pt", "Pt", "Pt", "Pt", "Pt", "Pt", "Pt", "Pt", "Pt", "Pt", "Pt", "Pt", "Pt", "Pt", "Pt", "Pt", "Pt", "Pt", "Pt"], "positions_angstrom": [[3.949, 9.124, 5.5], [5.924, 12.545, 5.5], [3.949, 2.282, 5.5], [5.924, 5.703, 5.5], [7.9, 9.124, 5.5], [1.974, 12.545, 5.5], [7.9, 2.282, 5.5], [1.974, 5.703, 5.5], [1.973, 7.984, 6.263], [3.948, 11.405, 6.263], [1.973, 1.142, 6.263], [3.948, 4.563, 6.263], [5.924, 7.984, 6.263], [7.899, 11.405, 6.263], [5.924, 1.142, 6.263], [7.899, 4.563, 6.263], [7.9, 6.842, 7.082], [1.974, 10.264, 7.082], [7.9, -0.0, 7.082], [1.974, 3.421, 7.082], [3.949, 6.842, 7.082], [5.924, 10.264, 7.082], [3.949, -0.0, 7.082], [5.924, 3.421, 7.082], [1.975, 7.982, 8.637], [3.95, 11.404, 8.637], [1.975, 1.14, 8.637], [3.95, 4.561, 8.637], [5.926, 7.982, 8.637], [-0.0, 11.404, 8.637], [5.926, 1.14, 8.637], [-0.0, 4.561, 8.637], [0.0, 6.842, 9.46], [1.975, 10.264, 9.46], [0.0, 0.0, 9.46], [1.975, 3.421, 9.46], [3.95, 6.842, 9.46], [5.926, 10.264, 9.46], [3.95, 0.0, 9.46], [5.926, 3.421, 9.46], [3.954, 9.101, 10.254], [5.927, 12.55, 10.309], [3.939, 2.26, 10.304], [5.919, 5.712, 10.266], [0.006, 9.14, 10.298], [1.982, 12.545, 10.307], [0.001, 2.303, 10.244], [1.977, 5.703, 10.284], [0.007, 6.826, 11.838], [2.069, 10.233, 11.873], [0.024, 0.081, 11.859], [1.97, 3.46, 11.863], [3.933, 6.847, 11.877], [5.859, 10.219, 11.862], [3.951, -0.006, 11.936], [5.9, 3.441, 11.834], [3.963, 9.097, 12.678], [5.959, 12.532, 12.717], [3.954, 2.278, 12.713], [5.911, 5.721, 12.638], [0.008, 9.165, 12.683], [1.963, 12.531, 12.726], [0.003, 2.32, 12.615], [1.941, 5.703, 12.682], [1.94, 7.953, 13.434], [3.988, 11.332, 13.543], [1.949, 1.244, 13.481], [3.933, 4.572, 13.415], [6.003, 7.944, 13.449], [0.009, 11.411, 13.049], [5.979, 1.227, 13.439], [-0.088, 4.599, 13.444], [9.501, 18.506, 15.725], [9.421, 15.746, 15.421], [9.368, 13.001, 15.735], [9.364, 10.32, 15.683], [9.349, 21.246, 15.42], [6.876, 18.163, 15.384], [6.74, 15.415, 15.383], [6.732, 12.837, 15.699], [6.757, 10.18, 15.665], [6.703, 21.071, 15.385], [12.134, 18.574, 15.443], [12.039, 15.794, 15.781], [12.007, 13.11, 15.721], [12.01, 10.337, 15.468], [11.985, 21.273, 15.745], [10.697, 19.905, 17.684], [10.762, 17.17, 17.682], [10.676, 14.434, 17.703], [10.712, 11.671, 17.694], [10.702, 8.97, 17.642], [8.043, 19.925, 17.514], [8.13, 17.092, 17.595], [8.051, 14.444, 17.637], [8.065, 11.642, 17.719], [8.072, 8.882, 17.648], [5.445, 19.848, 17.61], [5.536, 17.208, 17.572], [5.447, 14.425, 17.709], [5.42, 11.639, 17.696], [5.436, 8.926, 17.643], [9.394, 18.528, 19.698], [9.394, 15.791, 19.698], [9.394, 13.054, 19.698], [9.394, 10.317, 19.698], [9.394, 21.265, 19.698], [6.761, 18.528, 19.698], [6.761, 15.791, 19.698], [6.761, 13.054, 19.698], [6.761, 10.317, 19.698], [6.761, 21.265, 19.698], [12.028, 18.528, 19.698], [12.028, 15.791, 19.698], [12.028, 13.054, 19.698], [12.028, 10.317, 19.698], [12.028, 21.265, 19.698], [10.711, 19.896, 21.661], [10.711, 17.159, 21.661], [10.711, 14.422, 21.661], [10.711, 11.685, 21.661], [10.711, 8.948, 21.661], [8.078, 19.896, 21.661], [8.078, 17.159, 21.661], [8.078, 14.422, 21.661], [8.078, 11.685, 21.661], [8.078, 8.948, 21.661], [5.444, 19.896, 21.661], [5.444, 17.159, 21.661], [5.444, 14.422, 21.661], [5.444, 11.685, 21.661], [5.444, 8.948, 21.661]]}, "run_times": ["search of a film's placings with PET-MAD (132 atoms): 85 s on 16 vCPUs (AMD EPYC).", "r²SCAN+rVV10 relaxation of a slab, 5 runs (60 to 132 atoms): 47 to 666 s each on 16 vCPUs (AMD EPYC, Intel Xeon).", "r²SCAN+rVV10 levels of a slab (132 atoms): 98 s on 16 vCPUs (AMD EPYC)."]}